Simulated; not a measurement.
{"formula": "CoSb3", "space_group": "Im-3", "property": "a first look at the mean thermal expansion and, from orthorhombic up, each axis's", "method": {"name": "quasi-harmonic phonons in a learned potential, starting from the crystal as relaxed in r²SCAN", "program": "the learned potential PET-OMat", "settings": {"potential": "PET-OMat"}, "run_in": "PET-OMat", "by_quantity": ["bulk modulus: PET-OMat, Reuss's bound at 300 K, on a structure that the potential relaxed and DFT didn't", "Grüneisen parameter, linear thermal expansion: PET-OMat, quasi-harmonic to first order, on a structure that the potential relaxed and DFT didn't, at 300 K", "heat capacity: PET-OMat, quasi-harmonic to first order, at constant pressure, on a structure that the potential relaxed and DFT didn't, at 300 K", "mean linear thermal expansion: PET-OMat, quasi-harmonic to first order, on a structure that the potential relaxed and DFT didn't"], "in_general": "The potential, not DFT, relaxes the crystal, whose phonons are calculated with it pulled and pushed. Grüneisen's relation gives the expansion, at the volume of 0 K. A potential's phonons can change erratically with strain. Which axis expands most is often wrong. The potential gives the forces and stresses. Our own scripts relax the crystal and take its compliance and force constants by finite differences, phonopy interpolates those, and the scripts sum over the modes.", "caveats": ["This first-order formula was chosen here over the full quasi-harmonic one because it matched measured expansions better, and this crystal may have been among those compared."]}, "notes": ["Thermal expansion, quasi-harmonic to first order, in the learned potential PET-OMat, which learned PBE. The potential itself relaxed the crystal, to 23.65 Å³ per atom, and every value here is for that structure, which DFT didn't relax. The phonons are on a dense mesh, with the crystal pulled and pushed a little. It leaves out electrons, spins, defects, melting and other changes of phase, and any anharmonicity beyond the modes' shift with strain."], "values": {"mean_linear_thermal_expansion_at_300_K_by_a_learned_potential_in_10⁻⁶/K": 10.7, "mean_linear_thermal_expansion_from_300_to_1000_K_by_a_learned_potential_in_10⁻⁶/K": 11.1, "mean_Grüneisen_parameter_at_300_K_by_a_learned_potential": 1.58, "thermal_pressure_coefficient_at_300_K_by_a_learned_potential_in_MPa/K": 2.62, "Reuss_bulk_modulus_at_300_K_by_a_learned_potential_in_GPa": "79.4 (and 83.6 at 0 K without vibrations)", "heat_capacity_at_constant_pressure_at_300_K_by_a_learned_potential_in_J/(K·mol_of_atoms)": 24.1, "thermal_expansion_along_a_at_300_K_by_a_learned_potential_in_10⁻⁶/K": 10.7, "thermal_expansion_along_b_at_300_K_by_a_learned_potential_in_10⁻⁶/K": 10.7, "thermal_expansion_along_c_at_300_K_by_a_learned_potential_in_10⁻⁶/K": 10.7}, "structure": {"cell": {"a": 9.056}, "sites": [["Co", "8c", 0.25, 0.25, 0.25], ["Sb", "24g", 0, 0.1586, 0.334]], "relaxed_in": "r²SCAN", "starting_structure": "a measured one from the Crystallography Open Database"}, "notes_on_the_results": {"notes": ["At 300 K the mean linear coefficient is 10.7 × 10⁻⁶/K. The mean coefficient is 7.1 at 100 K, 9.9 at 200 K, 10.9 at 400 K, 11.1 at 500 K, 11.2 at 700 K, 11.2 at 1000 K and 11.3 at 1300 K, and averages 11.1 from 300 to 1000 K. The modes and the stiffness are kept as at 0 K, so a real crystal's coefficient usually rises further when hot.", "At 300 K the coefficient is the mean Grüneisen parameter, 1.58, times the heat capacity, 1.66 J/(K cm³), over three times the bulk modulus, 82.0 GPa by Reuss's bound, all at the volume that zero-point motion gives at 0 K. The first two multiply to the thermal pressure coefficient, by which the pressure rises at fixed volume: 2.62 MPa/K.", "The lowest third of the modes, at 86 cm⁻¹ on average and with 94% of their kinetic energy on Sb, have a Grüneisen parameter of 1.14, and add 2.7 × 10⁻⁶/K to the mean coefficient. For the middle third (145 cm⁻¹, 95% on Sb) those are 1.68 and 3.8, and for the highest (228 cm⁻¹, 64% on Co) 1.96 and 4.2.", "Zero-point motion changes the static crystal's volume by +0.40%, and warming to 300 K by a further +0.67%. That takes the bulk modulus from the static crystal's 83.6 GPa to 79.4. The heat capacity at 300 K is 23.7 J/(K·mol of atoms) at constant volume, and 24.1 at constant pressure."]}, "run_times": {"this_calculation": ["The learned potential PET-OMat, relaxation (16 atoms): 15 s on 4 vCPUs (AMD EPYC).", "The learned potential PET-OMat, relaxation, and quasi-harmonic phonons in supercells (16-atom unit cell): 2.9 min on 4 vCPUs (AMD EPYC).", "Together these used 13 vCPU-minutes."]}}